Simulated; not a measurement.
{"formula": "Ba2ZnSb", "space_group": "Amm2", "property": "magnetic ground state among collinear orders", "method": {"name": "r²SCAN+rVV10", "program": "dft", "known_error": "On metals with no moment on V to Ni or in an f shell in our tests, it told rightly whether a magnet has a net moment or is an antiferromagnet in 4 of 7, gave moments to 7 of 18 that have no magnetic order, and made weak magnets' moments several times too large. Its competing phases and elements may have used any of our builds. Put on one zero, their energies agreed within 0.13 meV per atom in nine of ten, but about one magnetic run in fifty ended in another state."}, "notes": ["The moments are spins alone, and a site's is that within a sphere whose radius is about 0.4 of its atom's shortest bond.", "A label such as Ba1 counts that element's sites, in the structure's order.", "The values with spin–orbit coupling rest on a further run, with no atom moved and the spins started along c. All the others leave it out.", "The polarisation is averaged over about 0.1 eV.", "r²SCAN+rVV10 can give a metal moments that are too large, or that the real one lacks, and can choose the wrong order."], "caution": "Some of these results are doubtful; see the notes after them.", "values": {"magnetic_order": "ferromagnetic", "kind_of_order_is_decided_in_this_method": false, "net_moment_μB_per_formula_unit": 0.67, "magnetisation_T": 0.053, "site_moments_μB": {"Ba1": 0.05, "Ba2": 0.09, "Zn": 0.09}, "spin_polarisation_at_fermi_level_percent": 18, "with_spin_orbit": {"net_spin_moment_μB_per_formula_unit": 0.66}, "without_it_on_the_same_k_points": {"net_spin_moment_μB_per_formula_unit": 0.66}, "list_of_orders": [{"order": "parallel spins", "energy_meV_per_magnetic_atom": 0}, {"order": "no moments", "energy_meV_per_magnetic_atom": 31}]}, "structure": {"cell": {"a": 4.708, "b": 4.989, "c": 12.551}, "sites": [["Ba", "2a", 0, 0, 0], ["Ba", "2b", 0.5, 0, 0.2757], ["Zn", "2a", 0, 0, 0.7127], ["Sb", "2b", 0.5, 0, 0.5692]], "relaxed_in": "r²SCAN+rVV10", "starting_structure": "a calculated one from the Alexandria database"}, "ground_state": {"method": "r²SCAN+rVV10", "program": "dft", "energy_above_hull_meV_per_atom": 135}, "notes_on_the_results": {"notes": ["By their coarse meshes of k-points, the list's energies can be several meV off.", "The magnetic order is undecided, since no order with opposed spins was tried. The values are for parallel spins.", "This is the lowest state found from two collinear starts. The list's distances and energies, per Zn, are from rougher runs with fewer k-points, on the structure relaxed from parallel spins. With the two compared states relaxed and with the full k-points, the best other state lies 31 meV per Zn higher. Most of the moment lies outside the spheres of the atoms that count as magnetic, so these energies aren't couplings between those atoms' spins."]}}